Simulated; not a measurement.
{"formula": "BaNiF4", "space_group": "Cmc2_1", "property": "refractive index and optical absorption", "method": {"name": "r²SCAN+U by independent particles, moved to HSE06's gap, without excitons, local fields, phonons or spin–orbit coupling", "program": "dft", "known_error": "We have no test on magnets, and in our tests on 54 other crystals with direct gaps over 1.2 eV, it missed the refractive index measured below the gap by 3% on average."}, "notes": ["In a magnet one shift for all transitions is crude, and those within an ion's own shell, which colour many such crystals, are missing.", "The onsets share the error of HSE06's gap. In our tests on 44 magnetic insulators of 3d metals, HSE06 missed the measured gap, mostly an edge of absorption, by 0.7 eV on average, and was usually too wide.", "The remaining notes are on the crystal's structure and ground state.", "In our tests on five chlorides and bromides, the gap in r²SCAN with a U was up to 1.5 eV too narrow. We have tested no fluoride, whose gap may be several eV too narrow.", "r²SCAN+U can choose the wrong magnetic order, or give one to a crystal that really has none."], "values": {"refractive_index_at_long_wavelengths": 1.55, "electronic_permittivity": 2.41, "refractive_index_at_589_nm": 1.56, "refractive_index_at_589_nm_by_polarisation": {"along a": 1.57, "along b": 1.55, "along c": 1.57}, "birefringence_at_long_wavelengths": 0.024, "birefringence_at_589_nm": 0.026, "abbe_number": 76, "onset_of_direct_absorption_at_1_per_μm_eV": 6.27, "onset_above_band_gap_eV": 0.1, "onset_of_direct_absorption_at_10_per_μm_eV": 6.67, "direct_absorption_at_589_nm_per_μm": 0, "efficiency_of_an_ideal_solar_cell_0.5_μm_thick_by_direct_absorption_percent": 0.0}, "structure": {"cell": {"a": 4.171, "b": 14.468, "c": 5.801}, "sites": [["Ba", "4a", 0, 0.1453, 0], ["Ni", "4a", 0, 0.4117, 0.0376], ["F", "4a", 0, 0.0802, 0.542], ["F", "4a", 0, 0.3014, 0.2374], ["F", "4a", 0, 0.3317, 0.7665], ["F", "4a", 0, 0.4739, 0.3517]], "relaxed_in": "r²SCAN+U (U = 2.4 eV on Ni)", "starting_structure": "a measured one from the Crystallography Open Database"}, "ground_state": {"method": "r²SCAN+U", "program": "dft", "energy_above_hull_meV_per_atom": 2, "magnetic_order": "antiferromagnetic"}, "notes_on_the_results": {"notes": ["Every transition is moved up by 1.18 eV, which makes the least direct gap 6.17 eV, as in HSE06. That is also its band gap.", "The transition across r²SCAN+U's least direct gap is forbidden or nearly so: its Kane energy 2|p|²/m is under 0.01 eV. The first transition at that point whose mean Kane energy is 1 eV or more lies 2.66 eV higher.", "Some polarisation reaches 1 per μm at 6.23 eV, and at 6.40 eV all of them do, a spread of 0.17 eV. By axis, it is first reached at 6.35 eV along a, 6.40 eV along b and 6.23 eV along c.", "Up to 13 eV, the mean ε₂, smoothed, has peaks of 1.1 at 7.1 eV, 0.58 at 8.4 eV and 2.4 at 12.5 eV."]}, "run_times": {"this_property": ["HSE06 single point with band energies (24 atoms, 18 k-points, bands at 3 k-points, spin-polarised): 3.1 min on 16 vCPUs (AMD EPYC).", "r²SCAN+U single point with independent-particle optics, 2 runs (24 atoms, 120 k-points, spin-polarised): 2.8 min (1 k-point for the optics, 87 empty bands) and 71 min (114 empty bands) on 16 vCPUs.", "Together these used 20 vCPU-hours."]}}